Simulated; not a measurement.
{"formula": "In11Te16", "space_group": "P-4m2", "property": "electric field gradients and quadrupole couplings", "method": {"name": "r²SCAN+rVV10", "program": "dft", "known_error": "In our tests on 74 crystals, 83 quadrupole couplings of various elements lay typically 10% from the measured ones, and within 25% four times in five, though small ones can be far off."}, "notes": ["The gradients are for atoms at rest. Vzz is the tensor's principal value of largest size. A coupling is the size of eQVzz/h, for the isotope's tabulated quadrupole moment Q (Stone, IAEA, INDC(NDS)-0833, 2021). A site's number counts its element's sites in the structure's order.", "Spin–orbit coupling is left out, which can move the gradients at and beside In and Te. In our tests it moved some heavy elements' by next to nothing, and Bi's in Bi₂Se₃ by over half."], "caution": "Some of these results are doubtful; see the notes after them.", "values": {"sites": {"In1": {"Vzz_1e21_V_per_m2": -0.17, "asymmetry": 0.0, "Vzz_axis": "along c", "isotope": "115In", "quadrupole_coupling_size_MHz": 3.18, "highest_NQR_line_MHz": 0.529}, "In2": {"Vzz_1e21_V_per_m2": -3.1, "asymmetry": 0.79, "Vzz_axis": "at right angles to c", "isotope": "115In", "quadrupole_coupling_size_MHz": 57.9, "highest_NQR_line_MHz": 9.14}, "In3": {"Vzz_1e21_V_per_m2": 3.34, "asymmetry": 0.76, "Vzz_axis": "at 71° to its shortest bond (to Te)", "isotope": "115In", "quadrupole_coupling_size_MHz": 62.4, "highest_NQR_line_MHz": 9.9}, "In4": {"Vzz_1e21_V_per_m2": -2.85, "asymmetry": 0.13, "Vzz_axis": "at 21° to its shortest bond (to Te)", "isotope": "115In", "quadrupole_coupling_size_MHz": 53.2, "highest_NQR_line_MHz": 8.86}, "Te1": {"Vzz_1e21_V_per_m2": 26.5, "asymmetry": 0.23}, "Te2": {"Vzz_1e21_V_per_m2": 26.8, "asymmetry": 0.17}, "Te3": {"Vzz_1e21_V_per_m2": -7.77, "asymmetry": 0.73}, "Te4": {"Vzz_1e21_V_per_m2": 22.1, "asymmetry": 0.19}}}, "structure": {"cell": {"a": 8.623, "c": 12.188}, "sites": [["In", "1a", 0, 0, 0], ["In", "2g", 0, 0.5, 0.2563], ["In", "4j", 0.2776, 0, 0.381], ["In", "4k", 0.2562, 0.5, 0.8575], ["Te", "4j", 0.2244, 0, 0.6206], ["Te", "4j", 0.2661, 0, 0.1331], ["Te", "4k", 0.2527, 0.5, 0.6213], ["Te", "4k", 0.2609, 0.5, 0.112]], "relaxed_in": "r²SCAN+rVV10", "starting_structure": "a guess, made by putting other elements into another crystal's structure, and relaxing or resizing it with learned potentials"}, "ground_state": {"method": "r²SCAN+rVV10", "program": "dft", "energy_above_hull_meV_per_atom": 62, "magnetic_order": "none"}, "notes_on_the_results": {"notes": ["At In1, a coarser mesh of k-points changes the gradient by 10%.", "By Löwdin's projections, In2's p orbital along the axis of Vzz holds 0.59 electrons, and the two across it 0.56 each on average; In3's p orbital along the axis of Vzz holds 0.58 electrons, and the two across it 0.60 each on average; In4's p orbital along the axis of Vzz holds 0.60 electrons, and the two across it 0.59 each on average. These counts move charge from anions to cations, so they compare only between sites with like neighbours, and to about 0.03 electron. In our tests an imbalance of under 0.2 electron followed the gradient poorly.", "At Te1, Te2, Te3 and Te4, a coarser mesh of k-points may change the gradient by up to a quarter, or by 0.04 × 10²¹ V/m² where it is small."]}, "run_times": {"this_property": ["r²SCAN+rVV10 single point with electric field gradients, 2 runs (27 atoms): 37 s (108 k-points) and 65 s (64 k-points) on 16 vCPUs.", "r²SCAN+rVV10 single point (27 atoms, 96 k-points): 38 s on 16 vCPUs (AMD EPYC).", "Together these used 37 vCPU-minutes."]}}